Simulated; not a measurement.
{"molecule": "TaO2F", "what": "How fluorodioxotantalum ionises, takes up an electron and breaks into ions, in the gas", "formula": "FO2Ta", "about": "Each species is calculated as one molecule in vacuum, in its lowest form found. Molecules are chosen to fill series, and some have never been made.", "series": ["The ions of MO2F, in the gas", "The ions of TaO2X, in the gas", "The ions of TaOₙF, in the gas", "Ions by the loss of O from MO2F, in the gas", "Ions by the loss of O from TaO2X, in the gas", "Ions by the loss of F from MO2F, in the gas", "Ions by the loss of X from TaO2X, in the gas", "Ions by the loss of F from TaOₙF, in the gas"], "method": {"program": "PySCF 2.15.1, with density fitting. Our own code converges most of its orbitals, by direct minimisation, moves the atoms, and does some of its sums in a faster order.", "structures": "Relaxed in ωB97X-D3(BJ) and def2-TZVP (def2-SVP on C and H past 12 atoms), with core potentials beyond Kr, and with diffuse s and p functions for an anion. Differences of its forces gave the harmonic vibrations. Hirshfeld's charges and spins rest on spherical, spin-restricted Hartree–Fock atoms in their ground configurations, with fractional fillings.", "search": "A neutral's shapes, conformers and spins were searched with the learned potential OrbMol-v2, and then with DFT. Each ion was relaxed in its likely spins, first in def2-SVP, from the neutral's structure, from forms that the potential proposed and, with up to 8 atoms, from stretched and bent ones. It's the lowest form that any start reached, even if its bonds changed. Other isomers weren't searched for, and may lie lower.", "energies": "Differences of single points on those structures, with all electrons and scalar relativity (X2C), in x2c-TZVPPall with diffuse s, p and d functions (on H, x2c-TZVPall with a diffuse s). Each electronic state is the lowest found in ωB97X-D3(BJ), and the other methods start from it. Open shells are unrestricted, and so is a singlet where that was found to lower it. The main method is ωB97M-V, whose VV10 term is added after convergence, and B2GP-PLYP is a double hybrid. Each species has the spin that is lowest in ωB97M-V, unless all three other functionals put another lower. PBE0, and r²SCAN more so, tend to spread a hole or an extra electron too widely, which makes such ions too stable. An anion counts only if it holds its electron, in ωB97M-V and at its own structure, since the energy of one that doesn't depends on the basis.", "CCSD(T)": "On BHandHLYP's determinant of the same state, in x2c-QZVPPall with diffuse s to f functions (on H, x2c-TZVPPall with diffuse s and p). The empty orbitals are cut to the natural ones with fillings over about 10⁻⁴, and MP2 adds the rest. The valence is correlated, with the outer core of groups 1 to 12 and the filled d shell of groups 13 and 14. It isn't extrapolated to a complete basis.", "shared_terms": "Every method's value includes the same spin–orbit shift, from two-component X2C with Boettger's screening, in a split-valence basis, with 30% exact and 70% non-collinear Slater exchange, whose spin part is scaled where a transition metal's spin would otherwise change. In tests that scaling itself lowered a state by up to 0.14 eV (2% of an ionisation energy), and which states had it isn't recorded. The shift can also miss much of a degenerate level's lowering, which matters most in small radicals of heavy metals. Adiabatic values and thresholds are for 0 K, with the same unscaled zero-point energies. Vertical ones have none. An affinity is positive where the anion lies below the neutral."}, "checks_against_measurements": ["On 24 measured vertical ionisation energies of transition metals' compounds (d⁰ and d¹⁰ halides and oxides, metallocenes and two carbonyls), ωB97M-V is off by a mean of 0.22 eV (2.3%), which passes the limit of 5% that was set beforehand, as do its trends. It had no case like this one, so this counts as unchecked.", "On 23 measured adiabatic ionisation energies of transition metals' compounds (small oxides, carbonyls, Cp compounds and three monofluorides), ωB97M-V is off by a mean of 0.22 eV (2.9%), which passes the limit of 5% that was set beforehand, as do its trends. It had no case like this one, so this counts as unchecked.", "On 36 measured adiabatic electron affinities of transition metals' compounds (mostly oxides and carbonyls, with only two halides), ωB97M-V is off by a mean of 0.20 eV (9.8%), which passes the limit of 12% that was set beforehand, as do its trends. It had no case like this one, so this counts as unchecked.", "On 14 measured vertical detachment energies (two thirds of them of metal halides' closed-shell anions), ωB97M-V is off by a mean of 0.13 eV (2.7%), but that is too few to judge. It gave no value for 1 more. Its mean signed error is -2.0%, and its largest is 0.22 eV. Its differences between related molecules are 17% off, and 5 of the 5 that are clearly not zero have the right sign. The other methods' mean errors are PBE0-D3(BJ) 11.1% on 14, r²SCAN-D4 15.0% on 14, B2GP-PLYP-D3(BJ) 5.4% on 14, CCSD(T) 1.2% on 14.", "On 16 measured thresholds of dissociative ionisation (of halomethanes, three hydrides and three carbonyls), ωB97M-V is off by a mean of 0.25 eV (2.1%), which passes the limit of 3% that was set beforehand, as do its trends. It had no case like this one, so this counts as unchecked.", "Vertical affinities and the other thresholds have no check of their own."], "check_of_the_search": "120 of these molecules, of up to 25 atoms, were drawn at random and calculated again from other starts, with twice the search. Of 63 main-group ones, 59 kept their ionisation energies and adiabatic affinity within 0.05 eV (about 0.5% of an ionisation energy), and in 1 a value changed by over 0.2 eV or only one search found the ion. Of 57 with a transition metal, 54 kept their ionisation energies and adiabatic affinity within 0.05 eV (about 0.5% of an ionisation energy), and in none a value changed by over 0.2 eV or only one search found the ion.", "check_in_a_second_code": "Psi4 1.11 repeated ωB97M-V's single points for 56 small molecules drawn at random, from its own first guess and with no search for the electronic state. Of 99 adiabatic ionisation energies and affinities, 88 agree within 0.02 eV (about 0.2% of an ionisation energy, or 1% of an affinity), and 9 differ by over 0.1 eV. In 8 of those Psi4's total energies are the higher, as they would be if it stopped in a higher state. The median difference is 0.3 meV. ", "doubts": ["Some of these results are doubtful; see the notes after them."], "ionisation": {"vertical_ionisation_energy": {"eV": {"ωB97M-V": 10.88, "PBE0-D3(BJ)": 10.7, "r²SCAN-D4": 10.6, "B2GP-PLYP-D3(BJ)": 11.16, "CCSD(T)": 10.91}, "agreement": "They agree on its sign, and span 0.56 eV (5% of ωB97M-V's).", "of_which_eV": {"spin–orbit": 0.01}}, "adiabatic_ionisation_energy": {"eV": {"ωB97M-V": 10.55, "PBE0-D3(BJ)": 10.41, "r²SCAN-D4": 10.33, "B2GP-PLYP-D3(BJ)": 10.7, "CCSD(T)": 10.61}, "agreement": "They agree on its sign, and span 0.37 eV (4% of ωB97M-V's).", "of_which_eV": {"zero-point": -0.02, "spin–orbit": 0.0}}, "the_ion's_relaxation_from_the_neutral's_structure_in_ωB97M-V_eV": -0.31, "the_orbital_that_is_emptied_in_ωB97M-V": {"percent_on": {"O 2p": 98}, "rms_radius_Å": 1.6, "without_that_electron_it_is_a": "doublet"}}, "attachment": {"vertical_electron_affinity": {"eV": {"ωB97M-V": 2.58, "PBE0-D3(BJ)": 2.61, "r²SCAN-D4": 2.59, "B2GP-PLYP-D3(BJ)": 2.49, "CCSD(T)": 2.55}, "agreement": "They agree on its sign, and span 0.12 eV (5% of ωB97M-V's).", "of_which_eV": {"spin–orbit": 0.01}}, "adiabatic_electron_affinity": {"eV": {"ωB97M-V": 2.69, "PBE0-D3(BJ)": 2.68, "r²SCAN-D4": 2.67, "B2GP-PLYP-D3(BJ)": 2.62, "CCSD(T)": 2.69}, "agreement": "They agree on its sign, and span 0.07 eV (3% of ωB97M-V's).", "of_which_eV": {"zero-point": 0.02, "spin–orbit": -0.02}}, "anion's_vertical_detachment_energy": {"eV": {"ωB97M-V": 2.89, "PBE0-D3(BJ)": 2.92, "r²SCAN-D4": 2.9, "B2GP-PLYP-D3(BJ)": 2.76, "CCSD(T)": 2.82}, "agreement": "They agree on its sign, and span 0.16 eV (6% of ωB97M-V's).", "of_which_eV": {"spin–orbit": 0.0}}, "the_ion's_relaxation_from_the_neutral's_structure_in_ωB97M-V_eV": -0.12, "the_extra_electron's_orbital_in_the_relaxed_anion_in_ωB97M-V": {"percent_on": {"Ta 5d": 43, "Ta 6s": 42, "beyond the free atoms' filled and partly filled shells": 10}, "rms_radius_Å": 1.6, "without_that_electron_it_is_a": "singlet"}}, "breaking": {"a_threshold_is": "The least energy that an electron has to bring, for two parts at rest in their lowest forms. An ion can appear later than that, since no barrier or rate of breaking is calculated, and attachment happens only at the molecule's resonances, which aren't calculated either. A negative threshold means that the step gives out energy. To break a bond into neutrals or an ion pair, an electron usually has to excite the molecule first, which can take several eV more than the energy given. Only the breaks that are listed were calculated, and another, such as one within a ligand or the loss of H2 or HX, may need less.", "breaks": [{"parts": [{"species": "TaOF", "name": "fluorooxotantalum", "spins": {"TaOF": "singlet", "TaOF⁺": "doublet", "TaOF⁻": "doublet"}, "in_ωB97M-V_eV": {"adiabatic ionisation energy": 8.23, "adiabatic electron affinity": 1.67}}, {"species": "O", "name": "oxygen atom", "spins": {"O": "triplet", "O⁺": "quartet", "O⁻": "doublet"}, "in_ωB97M-V_eV": {"adiabatic ionisation energy": 13.79, "adiabatic electron affinity": 1.47}}], "thresholds": [{"bond dissociation energy at 0 K": "TaO2F → TaOF + O", "eV": {"ωB97M-V": 6.66, "PBE0-D3(BJ)": 6.68, "r²SCAN-D4": 6.94, "B2GP-PLYP-D3(BJ)": 6.94, "CCSD(T)": 6.76}, "agreement": "They agree on its sign, and span 0.28 eV (4% of ωB97M-V's).", "of_which_eV": {"zero-point": -0.09, "spin–orbit": 0.03}}, {"dissociative ionisation": "e⁻ + TaO2F → TaOF⁺ + O + 2 e⁻", "eV": {"ωB97M-V": 14.89, "PBE0-D3(BJ)": 14.8, "r²SCAN-D4": 15.02, "B2GP-PLYP-D3(BJ)": 14.98, "CCSD(T)": 14.94}, "agreement": "They agree on its sign, and span 0.22 eV (1% of ωB97M-V's).", "of_which_eV": {"zero-point": -0.08, "spin–orbit": 0.04}, "dissociation_energy_of_TaO2F⁺_into_these_in_ωB97M-V_eV": 4.34}, {"dissociative ionisation": "e⁻ + TaO2F → TaOF + O⁺ + 2 e⁻", "eV": {"ωB97M-V": 20.45, "PBE0-D3(BJ)": 20.51, "r²SCAN-D4": 20.62, "B2GP-PLYP-D3(BJ)": 20.59, "CCSD(T)": 20.27}, "agreement": "They agree on its sign, and span 0.35 eV (2% of ωB97M-V's).", "of_which_eV": {"zero-point": -0.09, "spin–orbit": 0.03}, "dissociation_energy_of_TaO2F⁺_into_these_in_ωB97M-V_eV": 9.9}, {"dissociative attachment": "e⁻ + TaO2F → TaOF⁻ + O", "eV": {"ωB97M-V": 4.99, "PBE0-D3(BJ)": 5.09, "r²SCAN-D4": 5.37, "B2GP-PLYP-D3(BJ)": 5.28, "CCSD(T)": 5.07}, "agreement": "They agree on its sign, and span 0.38 eV (8% of ωB97M-V's).", "of_which_eV": {"zero-point": -0.11, "spin–orbit": -0.13}, "dissociation_energy_of_TaO2F⁻_into_these_in_ωB97M-V_eV": 7.69}, {"dissociative attachment": "e⁻ + TaO2F → TaOF + O⁻", "eV": {"ωB97M-V": 5.19, "PBE0-D3(BJ)": 5.31, "r²SCAN-D4": 5.45, "B2GP-PLYP-D3(BJ)": 5.56, "CCSD(T)": 5.37}, "agreement": "They agree on its sign, and span 0.37 eV (7% of ωB97M-V's).", "of_which_eV": {"zero-point": -0.09, "spin–orbit": 0.03}, "dissociation_energy_of_TaO2F⁻_into_these_in_ωB97M-V_eV": 7.89}, {"ion pair": "e⁻ + TaO2F → TaOF⁺ + O⁻ + e⁻", "eV": {"ωB97M-V": 13.42, "PBE0-D3(BJ)": 13.43, "r²SCAN-D4": 13.53, "B2GP-PLYP-D3(BJ)": 13.6, "CCSD(T)": 13.54}, "agreement": "They agree on its sign, and span 0.18 eV (1% of ωB97M-V's).", "of_which_eV": {"zero-point": -0.08, "spin–orbit": 0.04}}]}, {"parts": [{"species": "TaO2", "name": "tantalum dioxide", "spins": {"TaO2": "doublet", "TaO2⁺": "singlet", "TaO2⁻": "singlet"}, "in_ωB97M-V_eV": {"adiabatic ionisation energy": 8.6, "adiabatic electron affinity": 2.3}}, {"species": "F", "name": "fluorine atom", "spins": {"F": "doublet", "F⁺": "triplet", "F⁻": "singlet"}, "in_ωB97M-V_eV": {"adiabatic ionisation energy": 17.43, "adiabatic electron affinity": 3.34}}], "thresholds": [{"bond dissociation energy at 0 K": "TaO2F → TaO2 + F", "eV": {"ωB97M-V": 6.06, "PBE0-D3(BJ)": 5.82, "r²SCAN-D4": 5.98, "B2GP-PLYP-D3(BJ)": 5.92, "CCSD(T)": 5.95}, "agreement": "They agree on its sign, and span 0.24 eV (4% of ωB97M-V's).", "of_which_eV": {"zero-point": -0.06, "spin–orbit": 0.02}}, {"dissociative ionisation": "e⁻ + TaO2F → TaO2⁺ + F + 2 e⁻", "eV": {"ωB97M-V": 14.65, "PBE0-D3(BJ)": 14.54, "r²SCAN-D4": 14.71, "B2GP-PLYP-D3(BJ)": 14.48, "CCSD(T)": 14.5}, "agreement": "They agree on its sign, and span 0.23 eV (2% of ωB97M-V's).", "of_which_eV": {"zero-point": -0.05, "spin–orbit": 0.01}, "dissociation_energy_of_TaO2F⁺_into_these_in_ωB97M-V_eV": 4.1}, {"dissociative ionisation": "e⁻ + TaO2F → TaO2 + F⁺ + 2 e⁻", "eV": {"ωB97M-V": 23.48, "PBE0-D3(BJ)": 23.25, "r²SCAN-D4": 23.5, "B2GP-PLYP-D3(BJ)": 23.29, "CCSD(T)": 23.28}, "agreement": "They agree on its sign, and span 0.25 eV (1% of ωB97M-V's).", "of_which_eV": {"zero-point": -0.06, "spin–orbit": 0.03}, "dissociation_energy_of_TaO2F⁺_into_these_in_ωB97M-V_eV": 12.94}, {"dissociative attachment": "e⁻ + TaO2F → TaO2⁻ + F", "eV": {"ωB97M-V": 3.75, "PBE0-D3(BJ)": 3.76, "r²SCAN-D4": 4.06, "B2GP-PLYP-D3(BJ)": 3.77, "CCSD(T)": 3.54}, "agreement": "They agree on its sign, and span 0.52 eV (14% of ωB97M-V's).", "of_which_eV": {"zero-point": -0.07, "spin–orbit": 0.03}, "dissociation_energy_of_TaO2F⁻_into_these_in_ωB97M-V_eV": 6.44}, {"dissociative attachment": "e⁻ + TaO2F → TaO2 + F⁻", "eV": {"ωB97M-V": 2.72, "PBE0-D3(BJ)": 2.6, "r²SCAN-D4": 2.69, "B2GP-PLYP-D3(BJ)": 2.56, "CCSD(T)": 2.61}, "agreement": "They agree on its sign, and span 0.16 eV (6% of ωB97M-V's).", "of_which_eV": {"zero-point": -0.06, "spin–orbit": 0.03}, "dissociation_energy_of_TaO2F⁻_into_these_in_ωB97M-V_eV": 5.41}, {"ion pair": "e⁻ + TaO2F → TaO2⁺ + F⁻ + e⁻", "eV": {"ωB97M-V": 11.32, "PBE0-D3(BJ)": 11.32, "r²SCAN-D4": 11.43, "B2GP-PLYP-D3(BJ)": 11.12, "CCSD(T)": 11.16}, "agreement": "They agree on its sign, and span 0.31 eV (3% of ωB97M-V's).", "of_which_eV": {"zero-point": -0.05, "spin–orbit": 0.02}}]}], "notes": ["In ωB97M-V the lowest dissociative ionisation here is e⁻ + TaO2F → TaO2⁺ + F + 2 e⁻, at 14.65 eV. It's the lowest in the other methods too.", "In ωB97M-V the lowest dissociative attachment here is e⁻ + TaO2F → TaO2 + F⁻, at 2.72 eV. It's the lowest in the other methods too."]}, "structures": [{"species": "TaO2F", "spin": "singlet", "starts_relaxed": {"by the learned potential": 16, "by DFT": 5}, "in_ωB97X-D3(BJ)": {"parts": [{"part": "Ta", "count": 1, "Hirshfeld_charge_e": 1.08}, {"part": "O", "count": 2, "distances_Å": {"Ta–O": 1.727}, "Hirshfeld_charge_e": -0.42}, {"part": "F", "count": 1, "distances_Å": {"Ta–F": 1.903}, "Hirshfeld_charge_e": -0.25}], "angles_degrees": {"F–Ta–O": [112], "O–Ta–O": [108]}, "zero_point_energy_eV": 0.21, "harmonic_wavenumbers_cm⁻¹": "174 225 332 655 963 1031", "atoms_Å": "Ta 0.000 0.000 0.000; O 0.522 -1.590 -0.427; O -1.267 0.454 -1.082; F 1.434 1.250 -0.021"}}, {"species": "TaO2F⁺", "spin": "doublet", "⟨S²⟩_in_ωB97M-V": 0.78, "starts_relaxed": {"by the learned potential": 20, "by DFT": 8}, "in_ωB97X-D3(BJ)": {"parts": [{"part": "Ta", "count": 1, "Hirshfeld_charge_e": 1.41, "Hirshfeld_spin": -0.08}, {"part": "O", "count": 1, "distances_Å": {"Ta–O": 1.687}, "Hirshfeld_charge_e": -0.2, "Hirshfeld_spin": 0.25}, {"part": "O", "count": 1, "distances_Å": {"Ta–O": 1.838}, "Hirshfeld_charge_e": -0.07, "Hirshfeld_spin": 0.84}, {"part": "F", "count": 1, "distances_Å": {"Ta–F": 1.83}, "Hirshfeld_charge_e": -0.14, "Hirshfeld_spin": -0.01}], "angles_degrees": {"F–Ta–O": [107, 108], "O–Ta–O": [97]}, "zero_point_energy_eV": 0.189, "harmonic_wavenumbers_cm⁻¹": "190 220 252 596 754 1033", "atoms_Å": "Ta 0.000 0.000 0.000; O 0.503 -1.291 -0.963; O -1.372 0.562 -1.086; F 1.321 1.266 -0.045"}}, {"species": "TaO2F⁻", "spin": "doublet", "⟨S²⟩_in_ωB97M-V": 0.75, "starts_relaxed": {"by the learned potential": 20, "by DFT": 8}, "in_ωB97X-D3(BJ)": {"parts": [{"part": "Ta", "count": 1, "Hirshfeld_charge_e": 0.42, "Hirshfeld_spin": 0.99}, {"part": "O", "count": 2, "distances_Å": {"Ta–O": 1.768}, "Hirshfeld_charge_e": -0.55, "Hirshfeld_spin": 0.0}, {"part": "F", "count": 1, "distances_Å": {"Ta–F": 1.953}, "Hirshfeld_charge_e": -0.32, "Hirshfeld_spin": 0.01}], "angles_degrees": {"F–Ta–O": [116], "O–Ta–O": [112]}, "zero_point_energy_eV": 0.188, "harmonic_wavenumbers_cm⁻¹": "135 203 294 574 882 950", "atoms_Å": "Ta 0.000 0.000 0.000; O 0.229 -1.675 0.517; O -1.708 0.445 -0.100; F 1.180 1.318 0.828"}}], "notes_on_the_results": {"doubts": ["In ωB97M-V, TaOF is a mixture of spins (⟨S²⟩ is 0.41, against 0.00 for a pure singlet), and no energy is corrected for that.", "In the reference determinant of B2GP-PLYP-D3(BJ), TaO2F⁺ at the neutral's structure is a mixture of spins (⟨S²⟩ is 0.91, against 0.75 for a pure doublet), which makes B2GP-PLYP-D3(BJ) less sure."]}, "run_times": ["search over shapes, conformers and spins, with the learned potential OrbMol-v2, 3 runs (3 to 4 atoms): 12 to 15 s each on 4 vCPUs (AMD EPYC, Intel Xeon).", "ωB97X-D3(BJ) relaxations of a neutral species, with its vibrations, and its single points in four functionals and with spin–orbit coupling, and its ions at that structure, its Hartree–Fock orbitals and its dipole in small fields, in PySCF, 5 runs (1 to 4 atoms): 14 to 629 s each on 4 vCPUs (AMD EPYC).", "CCSD(T) in a quadruple-zeta basis, in PySCF, 12 runs (3 to 4 atoms): 43 to 707 s each on 8 vCPUs (AMD EPYC, Intel Xeon).", "search over the ions' shapes, conformers and spins, with the learned potential OrbMol-v2, 3 runs (3 to 4 atoms): 19 s each on 4 vCPUs (AMD EPYC, Intel Xeon).", "ωB97X-D3(BJ) relaxations of a cation, with its vibrations, and its single points in four functionals and with spin–orbit coupling, in PySCF, 5 runs (1 to 4 atoms): 7 to 411 s each on 4 vCPUs (AMD EPYC).", "ωB97X-D3(BJ) relaxations of an anion, with its vibrations, and its single points in four functionals and with spin–orbit coupling, in PySCF, 5 runs (1 to 4 atoms): 10 to 685 s each on 4 vCPUs (AMD EPYC).", "CCSD(T) in a quadruple-zeta basis, in PySCF, 6 runs (1 atoms): 5 to 10 s each on 4 vCPUs (AMD EPYC)."]}